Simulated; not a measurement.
{"film": "amorphous InGaZnO₄ (cooled at 3 K/ps)", "defect": "an oxygen vacancy", "method": "Plane-wave PAW DFT in VASP 6.6.1, with the potentials In_d, Ga_d_GW, Zn, O and H, at 450 eV, in a periodic amorphous cell of about 72 metal atoms, made self-consistent at the one k-point (¼, ¼, ¼). Each run begins with a rough one in PBEsol, which in a charged cell gives a BRMIX warning, as it starts from neutral atoms. Every run is a single point at a structure that r²SCAN relaxed in our DFT code, in a cell that a learned potential had quenched. A defect's structure is a minimum from a search about one site. It needn't be the lowest there, nor its charge the stable one. The cell has one defect for about 100 O, and a uniform background cancels any charge. Its O are matched to the perfect film's by the least movement, which also names any vacant site, and a distance from the defect is from the nearest of that site and its H. r²SCAN and LAK are meta-GGAs, and HSE06 is a screened hybrid. A hyperfine coupling, as ESR or ENDOR sees it, is between the cell's one unpaired electron and a nucleus, with the atoms at rest, scalar relativity and no spin–orbit coupling. It has an isotropic (Fermi contact) part and a dipolar one, and its principal values include both. The core's polarisation is included for O, and left out for the metals. The nuclear g-factors are 5.586 for ¹H, −0.758 for ¹⁷O, 1.231 for ¹¹⁵In, 1.344 for ⁶⁹Ga and 0.350 for ⁶⁷Zn, from PySCF's table. An atom's spin is that within its own sphere, so the atoms' spins add up to less than one, and H's small sphere holds only about 37% of a neutral H atom's. The spread is the share of the atoms over which the spin lies, by the participation ratio of their spins' sizes. The pattern's standard deviation is that in field of all the ESR lines together, resolved splittings included, from the couplings of all the cell's In, Ga and H, taken as those isotopes, over all directions, at a g of 2 and in a much greater field. It isn't one line's width, and where one nucleus gives most of it, ESR may see separate lines. In, Ga and Zn count as bonded to O within 2.65, 2.35 and 2.5 Å, and to H within 2.45, 2.2 and 2.25, and H to O within 1.3.", "film's_making": "The film is modelled by 8 cubic, periodic and stoichiometric cells of 168 atoms, with no surface and no hydrogen of their own. A learned potential cooled each from a melt, at 3 K/ps from 1,900 to 700 K, at no pressure. r²SCAN relaxed the cells to zero pressure, though a cube keeps a shear stress of about 1 GPa, and aged them: it put a vacancy (neutral, and +2) or a proton at each O, or a hydride beside each metal atom, relaxed, undid that and relaxed again, and kept any form that was over 0.04 eV lower with no O–O or metal–metal bond. A wider search can still find lower ones. A sputtered or ALD film isn't made so, and its structure may differ.", "known_errors": "Such a form is almost never the stable one, and many sites have none. Of about 2,100, 99% lay over the mean of the two neighbouring charges in HSE06, and a neutral H atom by 1.7 to 3.2 eV. In eight small radicals in r²SCAN, each element's largest principal values were on average within 3% of those of PySCF with all electrons. In another, whose spin lies in a p orbital of O, r²SCAN's isotropic part there was 50% too large, and HSE06's 4%. At a Zn with spin in its d shell, the core's term that is left out can exceed the isotropic coupling. In six defects' cells in r²SCAN, four k-points moved the largest isotropic coupling by at most 3%, though in three the gap closed, so a larger cell, which wasn't tried, might not hold the electron so. LAK's and HSE06's values are at r²SCAN's structure, and would differ at their own. No second code has repeated a film.", "lab_check": "Against the largest principal values at ten nuclei, of interstitial Zn in ZnSe, H in CaF₂, muonium in MgO and the radicals ZnH, GaO and InO, HSE06's median miss was 5%, with eight within 30%, which passes our bars of 15% and three quarters. r²SCAN's was 5%, and LAK's 6%. But the only Ga and In among them, in GaO and InO, were 46 and 68% too small in HSE06, 30 and 44% in r²SCAN, and 10 and 12% in LAK. We found no measured coupling of a vacancy, or in a film.", "series": "Hyperfine couplings: oxygen vacancies in amorphous InGaZnO₄ (cooled at 3 K/ps)", "cell": {"name": "cell 2, site 90", "atoms_with_no_defect": "In24 Ga24 Zn24 O96", "side_Å": 12.95, "film's_density_g/cm³": 5.88}, "charge": "+1", "metals_about_the_vacant_site_in_the_perfect_film": "Ga2Zn", "atoms_within_4_Å_of_the_defect_or_described_below,_by_their_numbers_in_this_cell,_xyz_in_Å": "the vacant site: 0.00 0.00 0.00; Ga 35: -1.25 -0.90 0.43; Zn 53: 0.62 0.25 -1.57; Ga 37: 1.43 0.85 1.36; O 79: 1.99 0.89 -0.35; O 76: -0.04 0.57 2.47; O 120: -2.52 0.19 1.16; O 116: -0.75 -2.12 1.76; O 134: 0.31 2.01 -2.24; O 136: -2.02 -2.18 -0.64; O 77: 2.36 -0.54 2.22; O 103: 0.15 3.29 0.66; O 117: 1.32 -0.93 -2.96; O 99: -1.79 -0.49 -2.95; Zn 51: 0.32 -3.49 0.87; Zn 57: -2.03 0.85 2.90; In 21: 0.67 -1.40 3.31; In 6: -0.87 3.48 -1.30; O 135: 3.63 -1.35 -0.44; O 75: 2.20 2.34 2.25; Ga 47: 3.22 1.87 -1.31; In 9: 1.37 2.76 -3.83", "about_this_form": ["The perfect film here is a lower form of the cell, to which the search for this defect led."], "electrons": "one more than O²⁻, OH⁻, H⁻ and H₂ need", "spin's_spread": {"r²SCAN": 0.046, "LAK": 0.047, "HSE06": 0.039}, "atom_with_the_most_spin_in_its_sphere": {"r²SCAN": "Ga 35", "LAK": "Ga 35", "HSE06": "Ga 35"}, "nuclei,_which_are_any_H_and_the_atoms_with_the_most_spin_or_contact_density": [{"nucleus": "⁶⁹Ga of atom 35", "neighbours": "O at 1.83, 1.84 and 1.88 Å; nearest metal Zn at 2.97 Å", "from_the_defect_Å": 1.6, "in_the_perfect_film": "O at 1.80, 1.83, 1.83 and 1.89 Å; nearest metal Zn at 2.97 Å", "moved_from_there_Å": 0.23, "spin_in_s,_p_and_d": {"r²SCAN": "0.075 0.102 0.009", "LAK": "0.077 0.100 0.008", "HSE06": "0.080 0.108 0.011"}, "isotropic_coupling_MHz": {"r²SCAN": 1418, "LAK": 1468, "HSE06": 1494}, "principal_values_MHz": {"r²SCAN": [1349, 1352, 1551], "LAK": [1397, 1399, 1610], "HSE06": [1422, 1425, 1635]}}, {"nucleus": "⁶⁷Zn of atom 53", "neighbours": "O at 1.92, 1.94 and 1.95 Å; nearest metal Ga at 2.89 Å", "from_the_defect_Å": 1.7, "in_the_perfect_film": "O at 1.91, 1.93, 1.94 and 2.02 Å; nearest metal Ga at 2.84 Å", "moved_from_there_Å": 0.4, "spin_in_s,_p_and_d": {"r²SCAN": "0.029 0.040 0.012", "LAK": "0.028 0.040 0.013", "HSE06": "0.031 0.041 0.010"}, "isotropic_coupling_MHz": {"r²SCAN": 128, "LAK": 118, "HSE06": 130}, "principal_values_MHz": {"r²SCAN": [118, 121, 144], "LAK": [108, 110, 135], "HSE06": [121, 123, 147]}}, {"nucleus": "¹⁷O of atom 136", "neighbours_(and_how_many_O_each_metal_has)": "Ga at 1.84 Å (3 O), Zn at 1.93 Å (4 O), In at 2.10 Å (6 O)", "from_the_defect_Å": 3.04, "in_the_perfect_film": "Ga at 1.83 Å (4 O), Zn at 1.92 Å (4 O), In at 2.11 Å (6 O)", "moved_from_there_Å": 0.11, "spin_in_s,_p_and_d": {"r²SCAN": "0.005 0.056 0.000", "LAK": "0.005 0.059 0.000", "HSE06": "0.005 0.053 0.000"}, "isotropic_coupling_MHz": {"r²SCAN": -39.8, "LAK": -42.6, "HSE06": -39.8}, "principal_values_MHz": {"r²SCAN": [-28.3, -28.7, -62.4], "LAK": [-31.4, -31.7, -64.7], "HSE06": [-28.6, -29.1, -61.7]}}, {"nucleus": "¹⁷O of atom 120", "neighbours_(and_how_many_O_each_metal_has)": "Ga at 1.83 Å (3 O), Zn at 1.92 Å (4 O), In at 2.08 Å (5 O)", "from_the_defect_Å": 2.78, "in_the_perfect_film": "Ga at 1.83 Å (4 O), Zn at 1.90 Å (4 O), In at 2.07 Å (5 O)", "moved_from_there_Å": 0.3, "spin_in_s,_p_and_d": {"r²SCAN": "0.004 0.045 0.000", "LAK": "0.004 0.049 0.000", "HSE06": "0.004 0.043 0.000"}, "isotropic_coupling_MHz": {"r²SCAN": -32.5, "LAK": -34.9, "HSE06": -31.8}, "principal_values_MHz": {"r²SCAN": [-23.1, -23.5, -51.0], "LAK": [-25.3, -25.7, -53.6], "HSE06": [-22.8, -23.0, -49.8]}}, {"nucleus": "⁶⁹Ga of atom 47", "neighbours": "O at 1.83, 1.84, 1.86 and 1.88 Å; nearest metal Zn at 2.99 Å", "from_the_defect_Å": 3.95, "in_the_perfect_film": "O at 1.80, 1.85, 1.85 and 1.88 Å; nearest metal Zn at 2.85 Å", "moved_from_there_Å": 0.21, "spin_in_s,_p_and_d": {"r²SCAN": "0.002 0.003 0.001", "LAK": "0.002 0.003 0.001", "HSE06": "0.002 0.003 0.001"}, "isotropic_coupling_MHz": {"r²SCAN": 39.0, "LAK": 37.2, "HSE06": 35.9}, "principal_values_MHz": {"r²SCAN": [36.3, 36.7, 44.1], "LAK": [34.3, 34.7, 42.7], "HSE06": [33.3, 33.6, 40.8]}}, {"nucleus": "¹¹⁵In of atom 9", "neighbours": "O at 2.05, 2.06, 2.10, 2.23 and 2.25 Å; nearest metal In at 3.24 Å", "from_the_defect_Å": 4.91, "in_the_perfect_film": "O at 2.03, 2.05, 2.11, 2.23 and 2.26 Å; nearest metal In at 3.21 Å", "moved_from_there_Å": 0.08, "spin_in_s,_p_and_d": {"r²SCAN": "0.002 0.001 0.000", "LAK": "0.002 0.001 0.000", "HSE06": "0.002 0.001 0.000"}, "isotropic_coupling_MHz": {"r²SCAN": 55.9, "LAK": 50.6, "HSE06": 46.1}, "principal_values_MHz": {"r²SCAN": [54.4, 54.5, 58.8], "LAK": [48.9, 49.0, 53.9], "HSE06": [44.7, 44.8, 48.8]}}], "ESR_pattern's_standard_deviation_mT": {"whole": {"r²SCAN": 57.2, "LAK": 59.1, "HSE06": 60.1}, "without_the_nucleus_that_adds_most": {"r²SCAN": 7.2, "LAK": 6.4, "HSE06": 6.2}}, "run_times": ["r²SCAN single point with spin, and hyperfine couplings, in VASP (167 atoms): 1,561 s on 16 vCPUs (Intel Xeon).", "LAK single point with spin, and hyperfine couplings, in VASP (167 atoms): 3,054 s on 16 vCPUs (AMD EPYC).", "HSE06 single point with spin, and hyperfine couplings, in VASP (167 atoms): 3,232 s on 32 vCPUs (AMD EPYC)."]}